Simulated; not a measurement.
{"formula": "MgBe2Te3", "space_group": "Cc", "property": "dielectric response", "method": {"name": "r²SCAN perturbation theory for the field, and r²SCAN+rVV10 finite displacements for the vibrations, at 0 K", "program": "dft", "known_error": "In our tests against measurements, in r²SCAN, electronic permittivities of main-group and closed-shell compounds were typically 4% too high (65 crystals), and static ones under 20 were 4% off (85, mostly measured at room temperature)."}, "notes": ["The indices and the reflectance, at normal incidence, hold well below the gap and above the vibrations, and the polarisability is by Clausius and Mossotti's relation. A single permittivity is a mean over directions, and the single index and the reflectance follow from the mean electronic permittivity. The principal indices are listed lowest first, and the birefringence is their spread.", "Tensors have x along a and y in the plane of a and b, and a Born tensor is that of the atom at its site's listed position, with a row for each direction of the field. An element's sites are numbered in the structure's order.", "The listed frequencies are harmonic, at Γ and transverse, with each degenerate set given once. Stability away from Γ wasn't calculated.", "The static permittivity is for a cell that keeps its shape, so it leaves out any part from a piezoelectric strain.", "The values leave out spin–orbit coupling.", "The remaining notes are on the crystal's structure and ground state.", "The gap in r²SCAN+rVV10 is typically 20 to 30% too narrow, by our tests.", "With spin–orbit coupling a gap in r²SCAN+rVV10 is usually too narrow, so it needn't be nearer the real one than the gap without."], "structure": {"cell": {"a": 7.219, "b": 12.614, "c": 7.152, "beta": 108.58}, "sites": [["Mg", "4a", 0, 0.0862, 0], ["Be", "4a", 0.0011, 0.4165, 0.9937], ["Be", "4a", 0.497, 0.2427, 0.9929], ["Te", "4a", 0.3554, 0.3986, 0.0976], ["Te", "4a", 0.3602, 0.233, 0.6262], ["Te", "4a", 0.4034, 0.08, 0.1295]], "relaxed_in": "r²SCAN+rVV10", "starting_structure": "a calculated one from the Alexandria database"}, "values": {"static_permittivity": 8.22, "electronic_permittivity": 6.28, "ionic_permittivity": 1.95, "refractive_index": 2.51, "principal_refractive_indices": [2.501, 2.505, 2.51], "birefringence": 0.009, "reflectance_below_the_gap": 0.184, "electronic_polarisability_Å3_per_formula_unit": 23.5, "static_permittivity_tensor": [[8.25, 0, 0.09], [0, 8.16, 0], [0.09, 0, 8.26]], "electronic_permittivity_tensor": [[6.28, 0, 0.02], [0, 6.27, 0], [0.02, 0, 6.27]], "born_charges_e": [{"site": "Mg", "mean": 1.9, "tensor": [[1.89, 0.01, 0.07], [0.01, 1.97, -0.06], [0.06, 0, 1.83]]}, {"site": "Be1", "mean": 1.57, "tensor": [[1.63, 0, -0.19], [-0.06, 1.5, -0.01], [-0.19, 0, 1.57]]}, {"site": "Be2", "mean": 1.61, "tensor": [[1.55, 0, 0.17], [0.05, 1.63, 0.03], [0.17, 0.01, 1.63]]}, {"site": "Te1", "mean": -1.75, "tensor": [[-1.85, 0.13, -0.01], [0.12, -1.82, -0.08], [-0.05, -0.05, -1.59]]}, {"site": "Te2", "mean": -1.67, "tensor": [[-1.69, 0.14, -0.14], [0.1, -1.58, -0.09], [-0.13, -0.01, -1.75]]}, {"site": "Te3", "mean": -1.65, "tensor": [[-1.55, 0.02, 0.1], [0, -1.7, -0.04], [0.14, -0.01, -1.7]]}], "infrared_active_frequencies_cm-1": [57, 58, 69, 77, 88, 90, 105, 106, 113, 118, 125, 130, 137, 140, 144, 253, 262, 267, 268, 273, 275, 371, 382, 396, 398, 416, 426, 428, 431, 441, 445, 455, 461], "permittivity_that_each_adds": [0.0, 0.0, 0.0, 0.04, 0.02, 0.01, 0.01, 0.02, 0.01, 0.0, 0.0, 0.0, 0.0, 0.0, 0.0, 0.2, 0.07, 0.06, 0.1, 0.17, 0.09, 0.2, 0.01, 0.03, 0.02, 0.35, 0.07, 0.17, 0.19, 0.05, 0.01, 0.04, 0.01], "other_optical_frequencies_cm-1": [], "highest_polar_longitudinal_frequency_cm-1": 470}, "ground_state": {"method": "r²SCAN+rVV10", "program": "dft", "energy_above_hull_meV_per_atom": 45, "magnetic_order": "none"}, "notes_on_the_results": {"notes": ["Of the 1.95 that the ions add to the mean permittivity, 0.35 comes from the vibration at 416 cm⁻¹ (kinetic energy 94% Be), 0.20 from that at 253 cm⁻¹ (82% Mg and 18% Te) and 0.20 from that at 371 cm⁻¹ (95% Be). The polar vibrations' mean frequency, weighted by what each adds and taken over inverse squares, is 330 cm⁻¹. That leaves out those under 130 cm⁻¹, which together add only 0.09.", "The lowest optical vibration's kinetic energy is 89% Te, and the highest one's 99% Be."]}, "run_times": {"this_property": ["r²SCAN+rVV10 finite-difference Γ-point phonons with their ground state (12 atoms, 60 k-points): 3.5 min on 16 vCPUs (AMD EPYC).", "r²SCAN DFPT permittivity and Born charges with their ground state (12 atoms, 60 k-points, further k-points of its own for the field's response): 4 s on one H100 GPU.", "Together these used 56 vCPU-minutes and 4 s of an H100."]}}